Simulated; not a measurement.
{"formula": "Sr2Zn2As3", "space_group": "C2/m", "property": "point defect", "of": {"defect": "S on As's site", "site": ["As", "4i", 0.3498, 0, 0.7059]}, "method": {"name": "DD-RSH-CAM supercell at one k-point, with the atoms held where r²SCAN left them after a search in PBEsol, and corrected for its size", "program": "VASP 6.6.1, with our DFT code for the band gap and the permittivities, and pydefect 0.10.1 for the correction", "known_error": "Seventeen donors' levels were 0.19 eV from measured ones on average, but the six deeper than 0.1 eV were 0.4 off and the worst 1.7."}, "notes": ["Those differ slightly, which adds to the error of any difference between the runs, and can by itself fail a check.", "Charges from +1 to −1 were calculated, in a supercell of 56 atoms whose images lie 10.4 Å apart. There, at one mean-value k-point, away from Γ, VASP relaxed twelve defect structures with PBEsol, and then, with r²SCAN, the best at each charge that the defect held. A relaxation stops, often at its first step in the second functional, once it is predicted to gain under 4 meV more in the first or 8 meV in the second, and that gain is counted. One that runs out of steps may have up to 50 meV left. The size correction (after Kumagai and Oba) uses a static permittivity of 16.5 to 18.8 by axis, from our DFT code's perturbation theory with r²SCAN. That functional gives this crystal a direct gap of only 0.40 eV, so the permittivity is a rough one, from a coarse k-mesh that avoids the points of high symmetry. Of three sites it is on the one that is lowest at a charge of +1, by 0.28 and 0.36 eV in PBEsol. Its other charges were started only there, and on another site its levels may differ.", "Only the nearest neighbours are listed, so longer bonds may be left out.", "A shallow level's depth isn't the hybrid's own, since the model takes its mass and permittivity from the study in r²SCAN."], "caution": "Some of these results are doubtful; see the notes after them.", "structure": {"cell": {"a": 16.28, "b": 4.28, "c": 11.967, "beta": 126.31}, "sites": [["Sr", "4i", 0.1069, 0, 0.4505], ["Sr", "4i", 0.2337, 0, 0.8369], ["Zn", "4i", 0.0879, 0, 0.1493], ["Zn", "4i", 0.4618, 0, 0.187], ["As", "4i", 0.109, 0, 0.9563], ["As", "4i", 0.3498, 0, 0.7059], ["As", "4i", 0.4252, 0, 0.3751]], "relaxed_in": "r²SCAN", "starting_structure": "a measured one from the Crystallography Open Database"}, "values": {"host_band_gap_eV": 0.68, "stable_charges": [1, 0], "transition_levels": [{"charges": "+1/0", "above_valence_band_eV": 0.67, "below_conduction_band_eV": 0.01, "kind": "shallow donor"}]}, "ground_state": {"method": "r²SCAN", "program": "our DFT code", "energy_above_hull_meV_per_atom": 0, "magnetic_order": "none"}, "notes_on_the_results": {"notes": ["VASP then ran DD-RSH-CAM on two of the defect's structures and on the perfect cell, with the atoms held. Those are the states that were stable in r²SCAN or might become so, and the hybrid hasn't tested any other charge. The valence-band top is the perfect cell's highest level, moved by r²SCAN's step from its k-point to the true top, and the gap of 0.7 eV is DD-RSH-CAM's by our DFT code. DD-RSH-CAM's share of exact exchange falls from 100% at short range to 9% at long range, which is the inverse of the crystal's electronic permittivity, and is half way between at 0.4 Å.", "As the Fermi level rises through the gap, the defect's charge goes from +1 to 0. (+1/0) is shallow: no deeper state of its electron was found, and a hydrogen-like model with a calculated band mass of 0.23 free-electron masses binds it by roughly 0.01 eV. No negative state was found to be stable in the gap.", "Counting from the valence-band top, the study from r²SCAN's energies, in HSE06's gap of 0.7 eV, has (+1/0) shallow, about 0.01 eV from the conduction-band bottom by a hydrogen-like model.", "At a charge of +1, it has 3 Zn at 2.49 to 2.67 Å, where As had 3 Zn at 2.53 to 2.56 Å.", "In DD-RSH-CAM some of the charge is in a band at a charge of 0, so that state is left out.", "At a charge of −1 the extra electrons spread widely from each of the search's usual starting structures that settled in PBEsol, whose conduction band lies too low. So four distorted starting structures were relaxed again at a k-point where that band lies 0.26 eV higher. None gave a settled structure with those electrons localised in the gap. A DX centre isn't ruled out.", "These further numbers aren't settled. A state at a charge of 0 isn't counted, since some of the charge is in a band. If it is counted, then by DD-RSH-CAM's own states, at +1 and 0, (+1/0) lies 0.11 eV inside the conduction band. The energy of so spread an electron depends on the cell. At its one k-point, the perfect crystal's lowest empty level lies 0.42 eV above the conduction-band bottom, and the electron gains up to 0.15 eV by exchange with itself.", "The remaining notes are on the crystal's structure and ground state.", "In r²SCAN, a gap as narrow as this crystal's is often half the real one, or less."]}, "run_times": {"this_property": ["Our DFT code, r²SCAN DFPT permittivity and Born charges with their ground state (14 atoms, 120 k-points, further k-points of its own for the field's response): 4.2 min on 16 vCPUs (AMD EPYC).", "Our DFT code, RPA@r²SCAN dielectric matrix at one q-point with its ground state (14 atoms, 3 k-points, 1,401 empty bands, 150 eV screening cutoff): 41 s on 16 vCPUs (AMD EPYC).", "Our DFT code, DD-RSH-CAM single point (14 atoms, 54 k-points): 4.3 min on 16 vCPUs (AMD EPYC).", "Our DFT code, DD-RSH-CAM's screened stand-in single point with band energies (14 atoms, 54 k-points, bands at 6 k-points): 5.7 min on 16 vCPUs (AMD EPYC).", "Our DFT code, r²SCAN single point (14 atoms, 36 k-points): 15 s on 4 vCPUs (AMD EPYC).", "Our DFT code, HSE06 single point with band energies (14 atoms, 54 k-points, bands at 6 k-points): 5.1 min on 16 vCPUs (AMD EPYC).", "Our DFT code, r²SCAN single point with band energies (14 atoms, 81 k-points, bands at 4 k-points): 19 s on 4 vCPUs (AMD EPYC).", "Our DFT code, r²SCAN DFPT permittivity and Born charges with their ground state (14 atoms, 30 k-points): 3.9 min on 16 vCPUs (AMD EPYC).", "Our DFT code, r²SCAN DFPT Γ-point phonons with their ground state (14 atoms, 30 k-points): 14 min on 16 vCPUs (AMD EPYC).", "pydefect, finite-size charge corrections, 12 runs: 2 to 3 s each on 4 vCPUs, summing to 25 s.", "Its runs, timed or not, include those on the perfect crystal, and the semilocal search for the defect's structures."]}}